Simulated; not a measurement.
{"material": "La₃In on diamond(001)", "family": "contacts to diamond", "design": {"semiconductor": "diamond", "face": "(001)", "contact": "La3In", "termination": null}, "name": "La₃In on diamond(001)", "semiconductor": "diamond", "semiconductor_face": "(001)", "contact": "La3In", "contact_structure": "relaxed from COD 1538828", "contact_space_group": "Pm-3m", "spin": "none, so any magnetic order is left out", "terminating_element": null, "segregated_element": null, "method": "Periodic cells of alternating semiconductor and contact, each with two interfaces and its own orientation of the contact, which takes the strain. The learned potential PET-MAD chose each cell's endings and arrangement. Our DFT code then relaxed all but the semiconductor's middle in r²SCAN (PAW, 480 eV). A barrier joins r²SCAN's Fermi level to the bulk's HSE06 band edges through the electrostatic potential in that middle, with spin–orbit coupling in the valence edge. It and the interface energy are means of the cell's two interfaces. The interface energy is against the bulk semiconductor and the strained contact, whose strain energy is the learned potential's, at the chemical potentials given, which are in the middle of any range that is left free, and against the pure element for any added atoms. That with no reservoir has each cell at the potentials that favour it least, of those that the two crystals allow. A relaxation has settled once its forces are under 0.12 eV/Å and the next step promises under 0.03 eV, or once they are under 0.35 eV/Å and two steps have gained under 0.03 eV.", "check_against_measurements": {"summary": "This method failed its comparison with measurements on such contacts. Against published hole barriers of 38 contacts on bare or terminated diamond, it was 0.62 eV off (root mean square), and 0.31 eV too high on average. The difference between two contacts or terminations was 0.66 eV off, which ties with the 0.67 eV of predicting none. Compounds and interface energies are unchecked. That comparison came before terminated faces were made to keep their order, and a rerun of most of those cases was no better. The calculated gap is 5.30 eV, against a measured 5.47 (as quoted by Baumann and Nemanich, Journal of Applied Physics 83, 2072, 1998). So these values are this method's, and aren't known to be a real contact's.", "properties": {}}, "notes": ["with one cell, the barrier is that of the arrangement found, and another search could give a different one", "every interface is clean and at 0 K; the search lets the outer 3 to 4 Å of each crystal mix, which for a reactive metal can take up most or all of the contact, as that may be only 11 Å thick", "the search is short and can miss the lowest arrangement, and the barriers have no image lowering or band bending", "the k-mesh is shifted to leave out the zone's centre, so states at a band's very edge aren't sampled; a negative barrier means that the Fermi level lies in the band, and its size is rough", "VASP supplied the band edges' small steps from the k-mesh to the true extrema, and the spin–orbit shift"], "electron_barrier_eV": 4.42, "hole_barrier_eV": 0.87, "hse06_band_gap_eV": 5.3, "interface_energy_J_per_m2": 2.08, "interface_energy_with_no_reservoir_J_per_m2": 2.25, "values_are": "means over the cells", "cells_without_a_result": 0, "barrier_standard_error_eV": 0.14, "barrier_standard_error_is": "from the 0.14 eV by which such a contact's cells usually scatter", "chemical_potentials_against_the_elements_eV": {"C": 0.0, "La": -0.26, "In": -0.79}, "cells": [{"contact_face": "(100)", "contact_strains_percent": [-0.8, -0.8], "area_angstrom2": 25.4, "formula": "C88In3La11", "electron_barrier_eV": 4.42, "hole_barrier_eV": 0.87, "interface_energy_J_per_m2": 2.08, "k_mesh": [6, 6, 1], "largest_force_eV_per_angstrom": 0.199, "relaxation_settled": true, "thickest_mixed_layer_angstrom": 0.0, "contact_atoms": 14, "contact_atoms_over_3.6_angstrom_from_the_semiconductors": 10, "structure_from_the_learned_potential": {"lattice_angstrom": [[5.035, 0.0, 0.0], [0.0, 5.035, 0.0], [0.023, 1.267, 38.286]], "species": ["La", "In", "La", "La", "C", "C", "C", "C", "C", "C", "C", "C", "C", "C", "C", "C", "C", "C", "C", "C", "C", "C", "C", "C", "C", "C", "C", "C", "C", "C", "C", "C", "C", "C", "C", "C", "C", "C", "C", "C", "C", "C", "C", "C", "C", "C", "C", "C", "C", "C", "C", "C", "C", "C", "C", "C", "C", "C", "C", "C", "C", "C", "C", "C", "C", "C", "C", "C", "C", "C", "C", "C", "C", "C", "C", "C", "C", "C", "C", "C", "C", "C", "C", "C", "C", "C", "C", "C", "C", "C", "C", "C", "La", "La", "In", "La", "La", "La", "In", "La", "La", "La"], "cartesian_positions_angstrom": [[2.512, 5.035, -13.693], [-0.008, 2.514, -13.431], [5.032, -0.013, -11.067], [2.517, 2.511, -10.425], [4.222, 1.253, -8.845], [0.813, 3.785, -8.85], [4.229, 3.787, -8.841], [0.805, 1.244, -8.844], [3.881, 2.522, -8.039], [1.157, 2.516, -8.037], [1.158, 5.033, -8.026], [3.88, 0.003, -8.026], [2.515, -0.0, -7.224], [2.522, 2.511, -7.203], [5.038, 2.516, -7.021], [5.038, 5.038, -7.026], [2.521, 3.774, -6.278], [2.513, 1.259, -6.282], [5.039, 1.25, -6.18], [5.034, 3.78, -6.182], [3.767, 3.777, -5.333], [1.27, 3.778, -5.335], [1.271, 1.256, -5.339], [3.765, 1.254, -5.338], [1.272, 0.0, -4.443], [1.273, 2.516, -4.448], [3.762, -0.002, -4.443], [3.764, 2.517, -4.448], [2.518, 2.518, -3.561], [2.518, 0.0, -3.561], [0.0, 2.518, -3.561], [0.0, 0.0, -3.561], [2.518, 3.777, -2.67], [2.518, 1.259, -2.67], [0.0, 3.777, -2.67], [0.0, 1.259, -2.67], [3.777, 1.259, -1.78], [3.777, 3.777, -1.78], [1.259, 1.259, -1.78], [1.259, 3.777, -1.78], [3.777, 2.518, -0.89], [3.777, 5.036, -0.89], [1.259, 2.518, -0.89], [1.259, 5.036, -0.89], [0.0, 0.0, 0.0], [0.0, 2.518, 0.0], [2.518, 0.0, 0.0], [2.518, 2.518, 0.0], [0.0, 1.259, 0.89], [0.0, 3.777, 0.89], [2.518, 1.259, 0.89], [2.518, 3.777, 0.89], [1.259, 3.777, 1.78], [1.259, 1.259, 1.78], [3.777, 3.777, 1.78], [3.777, 1.259, 1.78], [1.259, 0.0, 2.67], [1.259, 2.518, 2.67], [3.777, 0.0, 2.67], [3.777, 2.518, 2.67], [2.518, 2.518, 3.561], [2.518, 0.0, 3.561], [5.036, 2.518, 3.561], [5.036, 0.0, 3.561], [2.516, 1.26, 4.447], [2.519, 3.78, 4.442], [5.037, 1.257, 4.452], [5.039, 3.773, 4.456], [1.278, 3.775, 5.334], [1.27, 1.258, 5.332], [3.766, 1.259, 5.334], [3.763, 3.776, 5.337], [1.275, 2.522, 6.223], [1.273, 5.034, 6.224], [3.761, -0.006, 6.224], [3.764, 2.517, 6.226], [0.005, 2.517, 7.064], [-0.001, -0.003, 7.065], [2.515, 0.002, 7.17], [2.517, 2.518, 7.172], [5.043, 1.256, 7.903], [-0.004, 3.776, 7.911], [2.516, 3.782, 8.098], [2.514, 1.258, 8.107], [1.161, 1.254, 8.922], [1.15, 3.774, 8.916], [3.873, 1.252, 8.912], [3.88, 3.776, 8.919], [0.811, -0.004, 9.727], [4.229, 2.509, 9.721], [4.229, -0.0, 9.727], [0.814, 2.511, 9.727], [2.522, 3.769, 11.317], [0.007, 1.258, 11.939], [0.031, 3.768, 14.294], [2.559, 1.226, 14.576], [-0.004, 1.268, 16.626], [2.507, 3.779, 17.321], [-0.006, 3.769, 19.584], [2.518, 1.248, 19.569], [0.004, 1.267, 22.525], [2.506, 3.787, 21.853]]}, "structure_relaxed_in_r2scan": {"lattice_angstrom": [[5.035, 0.0, 0.0], [0.0, 5.035, 0.0], [0.003, 1.265, 38.374]], "species": ["La", "In", "La", "La", "C", "C", "C", "C", "C", "C", "C", "C", "C", "C", "C", "C", "C", "C", "C", "C", "C", "C", "C", "C", "C", "C", "C", "C", "C", "C", "C", "C", "C", "C", "C", "C", "C", "C", "C", "C", "C", "C", "C", "C", "C", "C", "C", "C", "C", "C", "C", "C", "C", "C", "C", "C", "C", "C", "C", "C", "C", "C", "C", "C", "C", "C", "C", "C", "C", "C", "C", "C", "C", "C", "C", "C", "C", "C", "C", "C", "C", "C", "C", "C", "C", "C", "C", "C", "C", "C", "C", "C", "La", "La", "In", "La", "La", "La", "In", "La", "La", "La"], "cartesian_positions_angstrom": [[2.523, 5.034, -13.65], [-0.001, 2.516, -13.601], [5.038, -0.002, -10.893], [2.52, 2.516, -10.45], [4.216, 1.262, -8.847], [0.824, 3.77, -8.847], [4.217, 3.77, -8.847], [0.823, 1.264, -8.847], [3.875, 2.516, -8.019], [1.167, 2.516, -8.019], [1.175, 5.034, -8.035], [3.866, -0.002, -8.034], [2.52, -0.0, -7.221], [2.521, 2.516, -7.204], [5.038, 2.516, -7.023], [5.039, 5.034, -7.034], [2.52, 3.777, -6.288], [2.518, 1.256, -6.285], [5.037, 1.257, -6.18], [5.036, 3.775, -6.181], [3.765, 3.779, -5.341], [1.273, 3.781, -5.343], [1.273, 1.258, -5.339], [3.765, 1.257, -5.341], [1.273, -0.0, -4.45], [1.273, 2.521, -4.453], [3.762, 0.0, -4.45], [3.762, 2.518, -4.452], [2.518, 2.518, -3.561], [2.518, 0.0, -3.561], [0.0, 2.518, -3.561], [0.0, 0.0, -3.561], [2.518, 3.777, -2.67], [2.518, 1.259, -2.67], [0.0, 3.777, -2.67], [0.0, 1.259, -2.67], [3.777, 1.259, -1.78], [3.777, 3.777, -1.78], [1.259, 1.259, -1.78], [1.259, 3.777, -1.78], [3.777, 2.518, -0.89], [3.777, 5.036, -0.89], [1.259, 2.518, -0.89], [1.259, 5.036, -0.89], [0.0, 0.0, 0.0], [0.0, 2.518, 0.0], [2.518, 0.0, 0.0], [2.518, 2.518, 0.0], [0.0, 1.259, 0.89], [0.0, 3.777, 0.89], [2.518, 1.259, 0.89], [2.518, 3.777, 0.89], [1.259, 3.777, 1.78], [1.259, 1.259, 1.78], [3.777, 3.777, 1.78], [3.777, 1.259, 1.78], [1.259, 0.0, 2.67], [1.259, 2.518, 2.67], [3.777, 0.0, 2.67], [3.777, 2.518, 2.67], [2.518, 2.518, 3.561], [2.518, 0.0, 3.561], [5.036, 2.518, 3.561], [5.036, 0.0, 3.561], [2.518, 1.259, 4.446], [2.515, 3.776, 4.444], [5.033, 1.259, 4.455], [5.035, 3.776, 4.457], [1.273, 3.777, 5.342], [1.272, 1.256, 5.34], [3.762, 1.258, 5.343], [3.759, 3.777, 5.34], [1.273, 2.515, 6.228], [1.274, 5.036, 6.233], [3.763, -0.001, 6.232], [3.764, 2.518, 6.23], [0.001, 2.511, 7.069], [0.0, 0.003, 7.071], [2.519, 0.002, 7.18], [2.518, 2.52, 7.174], [5.032, 1.258, 7.931], [-0.0, 3.774, 7.908], [2.518, 3.776, 8.096], [2.514, 1.263, 8.108], [1.173, 1.261, 8.927], [1.162, 3.779, 8.907], [3.856, 1.261, 8.927], [3.875, 3.779, 8.908], [0.82, -0.004, 9.737], [4.215, 2.525, 9.736], [4.215, -0.003, 9.737], [0.82, 2.526, 9.737], [2.518, 3.777, 11.337], [0.001, 1.261, 11.788], [0.006, 3.77, 14.474], [2.533, 1.239, 14.541], [-0.008, 1.264, 17.056], [2.506, 3.779, 17.041], [-0.008, 3.775, 19.624], [2.512, 1.25, 19.616], [-0.008, 1.264, 22.167], [2.51, 3.78, 22.214]]}}], "notes_on_the_results": {"notes": ["the search could add or remove atoms at the chemical potentials given, as if from a reservoir, and the interface energy includes what that gained; had the two crystals been their only source, with pure elements left over, the same cells would give 2.25 J/m², or less if those elements reacted in turn"]}, "run_times": ["structure search with the learned potential PET-MAD (102 atoms): 423 s on 16 vCPUs (Intel Xeon).", "r²SCAN relaxation in our DFT code (102 atoms): 408 s on 16 vCPUs (Intel Xeon).", "r²SCAN single point in our DFT code (102 atoms): 128 s on 16 vCPUs (AMD EPYC)."]}